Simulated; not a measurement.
{"material": "Nb2AlC", "structure_type": "211 MAX phase", "space_group": "P6_3/mmc (194)", "method": "Plane-wave PAW DFT, on a perfect, fully ordered crystal. r²SCAN, PBEsol and RPBE each relaxed it at 0 K within its space group, and searched its primitive cell for a lower electronic or magnetic state. Each keeps its own lattice. The main method is r²SCAN, whose lattice and moments any further method takes, with no such search. Spin–orbit coupling is left out unless it's named. Each film or square line is a flawless single crystal at 295 K, with the bulk's bands, and with walls that are assumed to scatter every electron diffusely. Grain boundaries, liners, surface states and confinement are left out, so the narrowest widths only show that model's limit. It's solved in the relaxation-time approximation, in which each state takes the transport time of the nearest patch of the Fermi surface in the bulk's full Boltzmann solution for scattering by phonons. A mean is over 192 evenly spread orientations, as for long grains in series.", "lab_check": "This model passed its lab check on elemental metals' films. With diffuse faces the main method differed from 16 measured rises in resistivity of thin single-crystal films, of 6 elemental metals and nearly all from one laboratory, by 39% on average (12 too low), where our limit for passing is 50%, and gave about half of the one magnet's. It differed from 12 less certain values by a factor of 1.5 on average. An earlier study of this model missed a stricter limit on more films. Lines are unchecked. No compound has a firm check.", "conventional_cell_by_method": {"r²SCAN": {"a_A": 3.1052, "c_A": 13.949}, "PBEsol": {"a_A": 3.0921, "c_A": 13.845}, "RPBE": {"a_A": 3.1332, "c_A": 14.0177}}, "primitive_cell_in_r²SCAN": {"vectors_A": [[3.1052, 0.0, 0.0], [-1.5526, 2.6892, 0.0], [0.0, 0.0, 13.949]], "fractional_sites": [["Al", 0.3333, 0.6667, 0.75], ["Al", 0.6667, 0.3333, 0.25], ["Nb", 0.3333, 0.6667, 0.0894], ["Nb", 0.6667, 0.3333, 0.5894], ["Nb", 0.6667, 0.3333, 0.9106], ["Nb", 0.3333, 0.6667, 0.4106], ["C", 0.0, 0.0, 0.0], ["C", 0.0, 0.0, 0.5]]}, "largest_difference_from_a_fuller_solution_on_the_Cartesian_axes_at_5_to_20_nm_percent": {"r²SCAN": 0.8, "PBEsol": 0.6, "RPBE": 0.5, "r²SCAN with spin–orbit coupling": 0.8}, "widths_nm": [2, 3, 4, 5, 7, 10, 15, 20, 30, 50], "mean_resistivity_uohm_cm": {"r²SCAN": {"bulk": 27.5, "film": [80.0, 64.1, 55.7, 50.3, 44.0, 39.0, 35.1, 33.1, 31.1, 29.6], "line": [143.0, 105.0, 85.9, 74.2, 60.6, 50.4, 42.4, 38.5, 34.6, 31.6]}, "PBEsol": {"bulk": 25.6, "film": [73.8, 59.3, 51.6, 46.7, 40.9, 36.3, 32.6, 30.8, 28.9, 27.5], "line": [132.0, 96.8, 79.2, 68.5, 56.1, 46.7, 39.4, 35.8, 32.2, 29.4]}, "RPBE": {"bulk": 28.8, "film": [78.4, 63.4, 55.4, 50.3, 44.3, 39.6, 35.9, 34.0, 32.2, 30.8], "line": [137.0, 101.0, 83.2, 72.3, 59.7, 50.2, 42.7, 39.1, 35.4, 32.7]}, "r²SCAN with spin–orbit coupling": {"bulk": 29.0, "film": [83.0, 66.7, 58.0, 52.5, 46.0, 40.9, 36.8, 34.7, 32.7, 31.1], "line": [148.0, 109.0, 88.9, 76.9, 63.0, 52.5, 44.3, 40.3, 36.3, 33.2]}}, "least_and_most_of_the_orientations_tried_in_r²SCAN_uohm_cm": {"film": {"5 nm": [16.1, 107.0], "10 nm": [13.9, 83.7], "20 nm": [12.9, 71.1]}, "line": {"5 nm": [25.5, 154.0], "10 nm": [18.7, 107.0], "20 nm": [15.2, 82.4]}}, "by_top_face_in_r²SCAN_uohm_cm": {"(0001), with the current along [11-20]": {"film": {"5 nm": 16.1, "10 nm": 13.9, "20 nm": 12.9}, "line": {"5 nm": 25.5, "10 nm": 18.7, "20 nm": 15.2}}, "(0001), with the current at right angles to [11-20]": {"film": {"5 nm": 16.1, "10 nm": 13.9, "20 nm": 12.9}, "line": {"5 nm": 27.9, "10 nm": 19.8, "20 nm": 15.7}}, "(10-10), with the current along [-12-10]": {"film": {"5 nm": 20.3, "10 nm": 16.5, "20 nm": 14.2}, "line": {"5 nm": 25.5, "10 nm": 18.7, "20 nm": 15.2}}, "(10-10), with the current at right angles to [-12-10]": {"film": {"5 nm": 104.0, "10 nm": 82.4, "20 nm": 70.6}, "line": {"5 nm": 154.0, "10 nm": 107.0, "20 nm": 82.4}}, "(11-20), with the current along [1-100]": {"film": {"5 nm": 23.9, "10 nm": 17.9, "20 nm": 14.7}, "line": {"5 nm": 27.9, "10 nm": 19.9, "20 nm": 15.7}}, "(11-20), with the current at right angles to [1-100]": {"film": {"5 nm": 107.0, "10 nm": 83.7, "20 nm": 71.1}, "line": {"5 nm": 154.0, "10 nm": 107.0, "20 nm": 82.4}}, "(10-11), with the current along [-12-10]": {"film": {"5 nm": 20.6, "10 nm": 16.5, "20 nm": 14.2}, "line": {"5 nm": 25.7, "10 nm": 18.8, "20 nm": 15.3}}, "(10-11), with the current at right angles to [-12-10]": {"film": {"5 nm": 102.0, "10 nm": 80.7, "20 nm": 68.8}, "line": {"5 nm": 151.0, "10 nm": 104.0, "20 nm": 80.2}}}, "mean_resistivity_of_a_10_nm_line": {"range_across_methods_as_percent_of_their_mean": 12.0, "over_copper's_in_the_same_functional": {"r²SCAN": 6.2, "PBEsol": 5.82, "RPBE": 5.78, "r²SCAN with spin–orbit coupling": 6.46}}, "mean_resistivity_of_a_5_nm_line": {"range_across_methods_as_percent_of_their_mean": 12.0, "over_copper's_in_the_same_functional": {"r²SCAN": 5.11, "PBEsol": 4.77, "RPBE": 4.69, "r²SCAN with spin–orbit coupling": 5.3}}, "run_times": ["r²SCAN relaxation of the crystal, with a search for lower electronic states, in the DFT code (8 atoms): 81 s on 32 vCPUs (AMD EPYC).", "PBEsol relaxation of the crystal, with a search for lower electronic states, in the DFT code (8 atoms): 24 s on 32 vCPUs (AMD EPYC).", "RPBE relaxation of the crystal, with a search for lower electronic states, in the DFT code (8 atoms): 25 s on 32 vCPUs (AMD EPYC).", "r²SCAN phonons and phonon-limited resistivity, in the DFT code (8 atoms): 849 s on 32 vCPUs (AMD EPYC).", "PBEsol phonons and phonon-limited resistivity, in the DFT code (8 atoms): 435 s on 32 vCPUs (AMD EPYC).", "RPBE phonons and phonon-limited resistivity, in the DFT code (8 atoms): 550 s on 32 vCPUs (AMD EPYC).", "r²SCAN with spin–orbit coupling phonons and phonon-limited resistivity, in the DFT code (8 atoms): 2,972 s on 32 vCPUs (AMD EPYC)."]}